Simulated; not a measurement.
{"formula": "RbNa2AsO4", "space_group": "I-42m", "property": "spin–orbit splittings at the band edges", "method": {"name": "r²SCAN with spin–orbit coupling", "program": "dft", "known_error": "In our tests on 11 semiconductors with no atom heavier than tellurium, r²SCAN's split-off energies were typically 5% under the measured ones (in Carrier and Wei, arXiv:cond-mat/0403409), while its gaps are usually too narrow, and its spin splittings have had only one test against measurement (Sakano et al., arXiv:1205.3005)."}, "notes": ["The bands, and so the gap, were made self-consistent with spin–orbit coupling, with no atom moved.", "Coordinates of k are in the reciprocal axes of the conventional cell.", "The remaining notes are on the crystal's structure and ground state.", "The gap in r²SCAN is typically 20 to 30% too narrow, by our tests."], "values": {"r²SCAN_gap_without_the_coupling_eV": 4.33, "r²SCAN_gap_with_the_coupling_eV": 4.33, "valence_top_at": "zone-boundary point k = (0.5, 0.5, 0)", "conduction_bottom_at": "Γ", "valence_spin_splitting_meV": 0, "valence_spin_splitting_coefficient_α_eV_Å": "under 0.05", "conduction_spin_splitting_meV": 0, "conduction_spin_splitting_coefficient_α_eV_Å": "under 0.05"}, "structure": {"cell": {"a": 5.785, "c": 7.456}, "sites": [["Rb", "2a", 0, 0, 0], ["Na", "4d", 0, 0.5, 0.25], ["As", "2b", 0, 0, 0.5], ["O", "8i", 0.1705, 0.1705, 0.3698]], "relaxed_in": "r²SCAN", "starting_structure": "a calculated one, made by putting other elements into a structure from the Materials Project or the Crystallography Open Database and relaxing it with the learned potential PET-OMat"}, "ground_state": {"method": "r²SCAN", "program": "dft", "energy_above_hull_meV_per_atom": 1, "magnetic_order": "none"}, "notes_on_the_results": {"notes": ["Without the coupling, the valence edge at the zone-boundary point k = (0.5, 0.5, 0) has three levels within 206 meV. With it, the second pair of levels there lies 161 meV lower than the first, and the third 208 meV lower. The closest fit to one threefold level has a split-off energy of 16 meV. That doesn't count as a value, since unrelated levels can fit so small an energy by chance.", "Without the coupling, the conduction edge isn't a threefold level that lies clear of the other bands, so it gets no split-off energy.", "Spins at the valence edge: the band's two branches lie within 1 meV of each other. Near the zone-boundary point k = (0.5, 0.5, 0) they have no splitting that is linear in k, or one with a coefficient under 0.05 eV Å. The fit gives about 0.007, which is too small to be resolved here.", "Spins at the conduction edge: the band's two branches lie within 1 meV of each other. Near Γ they have no splitting that is linear in k, or one with a coefficient under 0.05 eV Å."]}, "run_times": {"this_property": ["r²SCAN+SOC single point with band energies (8 atoms, 75 k-points, with a search for the band edges over many further k-points): 16 s on 16 vCPUs (Intel Xeon)."]}}